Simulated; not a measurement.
{"formula": "BeGeP2", "space_group": "I-42d", "property": "band gap under pressure", "method": {"name": "r²SCAN, from cells of slightly less and more volume with the shape and atoms relaxed, at 0 K", "program": "dft", "known_error": "In our tests of r²SCAN on nine mostly stiff crystals without moments, the gap's dE/d ln V was on average 1.0 eV from the measured one and its dE/dP 7 meV per GPa, though a soft crystal's error per GPa can be many times that."}, "notes": ["The remaining notes are on the crystal's structure and ground state.", "The gap in r²SCAN is typically 20 to 30% too narrow, by our tests."], "values": {"gap_slope_with_pressure_meV_per_GPa": -20.6, "gap_slope_with_log_volume_eV": 1.88, "least_direct_gap_slope_with_log_volume_eV": 2.45, "hydrostatic_bulk_modulus_GPa": 91.2}, "structure": {"cell": {"a": 5.185, "c": 10.398}, "sites": [["Be", "4a", 0, 0, 0], ["Ge", "4b", 0, 0, 0.5], ["P", "8d", 0.2245, 0.25, 0.125]], "relaxed_in": "r²SCAN", "starting_structure": "a calculated one from the Materials Project"}, "ground_state": {"method": "r²SCAN", "program": "dft", "energy_above_hull_meV_per_atom": 0, "band_gap_eV": 1.14, "magnetic_order": "none"}, "notes_on_the_results": {"notes": ["With 2% less and more volume (steps of 0.02 in ln V), and the shape and atoms relaxed, the pressure changes by +1.90 and −1.75 GPa, which is a bulk modulus of 91.2 GPa. Each 1% of volume changes a by 0.34% and c by 0.32%.", "The r²SCAN gap changes by −39 meV when squeezed and by +36 meV when stretched, so dE/d ln V is 1.88 eV and dE/dP is −20.6 meV per GPa.", "The least direct gap changes by −50 meV when squeezed and by +48 meV when stretched, so its dE/d ln V is 2.45 eV and its dE/dP is −26.9 meV per GPa."]}, "run_times": {"this_property": ["r²SCAN relaxation in a fixed cell, 5 runs (8 atoms, 245 k-points): from 5 s (1 step) to 10 s (3 steps) on 4 vCPUs (AMD EPYC), summing to 38 s.", "r²SCAN single point with band energies, 3 runs (8 atoms, 75 k-points): from 4 s (bands at 42 k-points) to 8 s (bands at 23 k-points) on 4 vCPUs, summing to 16 s.", "Together these used 3.6 vCPU-minutes."]}}